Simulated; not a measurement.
{"formula": "NbNi2Cu", "space_group": "Pmmn", "property": "relaxed structure and formation energy", "method": {"name": "r²SCAN", "program": "dft", "known_error": "On alloys and other crystals with few anions or none in our tests, it missed measured formation enthalpies by 0.05 eV per atom and volumes by 1.5% on average. Its competing phases and elements may have used any of our builds. Put on one zero, their energies agreed within 0.13 meV per atom in nine of ten, but about one magnetic run in fifty ended in another state."}, "notes": ["A learned potential took the relaxation's first steps, and DFT finished it. No distortion of lower symmetry was looked for, except any that an order of spins or orbitals brings, so the crystal may be unstable against one.", "The hull is built from a list of measured and predicted phases of these elements, in the same method. Most of those were relaxed by a learned potential and then loosely by DFT, which in a few left the potential's cell as it was.", "In our tests the cohesive energies of 22 transition metals missed by 0.4 eV per atom on average, and a compound carries its elements' errors in proportion.", "The states at the Fermi level are averaged over about 0.1 eV.", "The formation energy is relative to bcc Nb, ferromagnetic fcc Ni and fcc Cu.", "Our list of phases has no other structure of this formula, so none was compared."], "values": {"formation_energy_eV_per_atom": -0.171, "energy_above_hull_meV_per_atom": 25, "cohesive_energy_eV_per_atom": 5.08, "band_gap_eV": 0.0, "states_at_fermi_level_per_eV_per_atom": 0.59, "unenhanced_sommerfeld_coefficient_mJ_per_K2_per_mol_of_atoms": 1.38, "density_g_per_cm3": 9.18, "volume_Å3_per_atom": 12.38, "magnetic_order": "none", "dimensions_of_bonding": 3, "is_polar": false, "nearest_neighbours_Å": {"Ni–Cu": 2.48, "Nb–Ni": 2.54}, "neighbours": {"Nb": "8 Ni (2 at 2.54, 2 at 2.59 and 4 at 2.61 Å) and 4 Cu (2 at 2.61 and 2 at 2.67 Å) [anticuboctahedron]", "Ni": "4 Cu (1 at 2.48, 2 at 2.59 and 1 at 2.64 Å), 4 Nb (1 at 2.54, 1 at 2.59 and 2 at 2.61 Å) and 4 Ni (1 at 2.59, 1 at 2.62 and 2 at 2.64 Å) [anticuboctahedron]", "Cu": "8 Ni (2 at 2.48, 4 at 2.59 and 2 at 2.64 Å) and 4 Nb (2 at 2.61 and 2 at 2.67 Å) [anticuboctahedron]"}, "shortest_distances_of_other_pairs_Å": {"Nb–Nb": 3.68, "Cu–Cu": 3.78}, "lowest_mixture_of_other_formulas": [{"formula": "NbNi3", "space_group": "Pmmn", "share_of_atoms": 0.533, "formation_energy_eV_per_atom": -0.281, "structure_is_from": "the Materials Project"}, {"formula": "Cu", "share_of_atoms": 0.25}, {"formula": "Nb7Ni6", "space_group": "R-3m", "share_of_atoms": 0.217, "formation_energy_eV_per_atom": -0.21, "structure_is_from": "the Materials Project"}], "energy_above_that_mixture_meV_per_atom": 25}, "structure": {"origin_choice": 2, "cell": {"a": 4.306, "b": 5.206, "c": 4.419}, "sites": [["Nb", "2a", 0.25, 0.25, 0.165], ["Ni", "4e", 0.25, 0.5016, 0.672], ["Cu", "2b", 0.25, 0.75, 0.1929]], "relaxed_in": "r²SCAN", "before_relaxation": {"source": "a calculated one from the Alexandria database", "space_group": "Pmmn", "origin_choice": 2, "cell": {"a": 4.361, "b": 5.251, "c": 4.474}, "sites": [["Nb", "2a", 0.25, 0.25, 0.1637], ["Ni", "4e", 0.25, 0.5027, 0.6703], ["Cu", "2b", 0.25, 0.75, 0.1887]]}}, "notes_on_the_results": {"notes": ["No lower state came from starting with parallel or opposed spins."]}, "run_times": {"relaxation_and_ground_state": ["The learned potential PET-OMat, first guess at the structure, which DFT may not use (8 atoms): 9 s on 4 vCPUs (Intel Xeon).", "r²SCAN single point, 9 runs (8 atoms): from 12 s (336 k-points, light settings) to 34 s (336 k-points, spin-polarised, light settings) on 4 vCPUs (Intel Xeon), summing to 3.7 min.", "r²SCAN single point, 2 runs (16 atoms, 168 k-points, spin-polarised, light settings): 9 to 12 s each on 16 vCPUs (AMD EPYC).", "r²SCAN relaxation (8 atoms, 360 k-points, 5 steps): 8 s on 16 vCPUs (AMD EPYC).", "r²SCAN single point with band energies (8 atoms, 480 k-points, bands at 360 k-points): 8 s on 16 vCPUs (AMD EPYC).", "Together these used 25 vCPU-minutes."]}}